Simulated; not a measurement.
{"series": "SiC(CH3)(NCH3)2*, on the clean faces of conductors", "what_changes": "the face", "about": "These values are gathered from the members' own records, and the series may have further members that aren't given here. A pair of members is compared in the methods that have both. The methods disagree on it if two put it in opposite orders, each by more than any stated margin, and it's otherwise too close to tell if one is within that margin. Signs are counted likewise. A percentage is null where the mean size is within the margin. Agreement between methods doesn't show that they're right.", "quantities": [{"quantity": "the energy of 4 CH4(g) + 2 NH3(g) + SiH4(g) → SiC(CH3)(NCH3)2* + 8.5 H2(g), in eV", "methods_and_checks": ["Plane-wave PAW DFT. rev-vdW-DF2 made the structures and vibrations, from starts that learned potentials proposed, and r²SCAN+rVV10, optB88-vdW and RPBE are single points on those structures. optB88-vdW is close kin to rev-vdW-DF2, so their agreement shows little, and RPBE has no dispersion, so it binds large fragments too weakly. A star marks what is adsorbed. Each fragment is alone in its cell on a clean face, where a film that grows is crowded and rough. Energies are electronic, with no zero-point energy unless they say so. Against 9 binding energies of H, O and small molecules on Ru, Rh and Ir, derived from measurements, the mean absolute error was 0.33 eV (29% of the mean size) in rev-vdW-DF2, 0.49 (43%) in r²SCAN+rVV10, 0.33 (29%) in optB88-vdW and 0.29 (25%) in RPBE. In rev-vdW-DF2, all of them were too strong. RPBE's error is mostly that of NH₃ and two alkanes, which it binds too weakly or not at all. In rev-vdW-DF2, 7 differences between them of over 0.2 eV (0.61 on average) were 25% off, and 100% had the right sign. So rev-vdW-DF2 missed our pass mark (0.2 eV and 25%, with differences under 50% off and 85% right in sign). Trends between faces are barely tested. No measured case had a halogen, a precursor or a large ligand, or was on Mo or a compound."], "members": [{"member": "Co(0001)", "note": "In DFT 1 of its 4 starts didn't stay whole, and the lowest of those became Me-amd* + Si*, so this minimum may be a high and short-lived one, whose energy is no guide to how strongly the face binds it.", "rev-vdW-DF2": 3.45, "r²SCAN+rVV10": 4.14, "optB88-vdW": 3.53, "RPBE": 6.45}, {"member": "Ir(111)", "rev-vdW-DF2": 3.82, "r²SCAN+rVV10": 4.17, "optB88-vdW": 3.92, "RPBE": 6.74}, {"member": "Ni(111)", "note": "In DFT 2 of its 3 starts didn't stay whole, and the lowest of those became Me-amd* + Si*, so this minimum may be a high and short-lived one, whose energy is no guide to how strongly the face binds it.", "rev-vdW-DF2": 3.9, "r²SCAN+rVV10": 4.5, "optB88-vdW": 3.92, "RPBE": 6.73}, {"member": "NiSi(010)", "note": "It moves an atom of the slab by 1.15 Å, so it doesn't simply lie on the face as that was cut. ", "rev-vdW-DF2": 2.77, "r²SCAN+rVV10": 3.08, "optB88-vdW": 2.81, "RPBE": 5.23}, {"member": "Ru(10-11)", "rev-vdW-DF2": 1.37, "r²SCAN+rVV10": 1.63, "optB88-vdW": 1.57, "RPBE": 4.37}], "agreement": {"margin": 0.05, "all methods but RPBE": {"on_each_member's_sign": {"agree": 5, "disagree": 0}, "on_each_pair's_order": {"agree": 8, "disagree": 0, "too_close_to_tell": 2}}, "all methods": {"on_each_member's_sign": {"agree": 5, "disagree": 0}, "on_each_pair's_order": {"agree": 8, "disagree": 0, "too_close_to_tell": 2}}, "r²SCAN+rVV10 against rev-vdW-DF2": {"on_each_member's_sign": {"agree": 5, "disagree": 0}, "on_each_pair's_order": {"agree": 9, "disagree": 0, "too_close_to_tell": 1}, "mean_difference": 0.442, "mean_absolute_difference_as_percent_of_the_mean_size": 14.4, "mean_absolute_difference_in_changes_between_members_as_percent_of_their_mean_size": 18.8}, "optB88-vdW against rev-vdW-DF2": {"on_each_member's_sign": {"agree": 5, "disagree": 0}, "on_each_pair's_order": {"agree": 9, "disagree": 0, "too_close_to_tell": 1}, "mean_difference": 0.088, "mean_absolute_difference_as_percent_of_the_mean_size": 2.9, "mean_absolute_difference_in_changes_between_members_as_percent_of_their_mean_size": 6.9}, "RPBE against rev-vdW-DF2": {"on_each_member's_sign": {"agree": 5, "disagree": 0}, "on_each_pair's_order": {"agree": 9, "disagree": 0, "too_close_to_tell": 1}, "mean_difference": 2.84, "mean_absolute_difference_as_percent_of_the_mean_size": 92.8, "mean_absolute_difference_in_changes_between_members_as_percent_of_their_mean_size": 20.5}}}]}